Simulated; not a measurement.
{"formula": "Mn2CoB2", "space_group": "Cmmm", "property": "magnetic ground state among collinear orders", "method": {"name": "r²SCAN", "program": "dft", "known_error": "On metals of V to Ni other than oxides and halides in our tests, it told rightly whether a magnet has a net moment or is an antiferromagnet in 82 of 96, made strong magnets' net moments 14% too large on average, and gave moments to 13 of 22 that have no magnetic order. Its competing phases and elements may have used one too. Put on one zero, their energies agreed within 0.13 meV per atom in nine of ten, but about one magnetic run in fifty ended in another state."}, "notes": ["The moments are spins alone, and a site's is that within a sphere whose radius is about 0.4 of its atom's shortest bond.", "The polarisation is averaged over about 0.1 eV.", "Moments that are too large can reverse the polarisation's sign, as they do in iron.", "r²SCAN puts the magnetic metals Cr, Fe and Co too low in energy beside many of their compounds, so one that has been made can seem unstable, most of all where that element is among its competing phases.", "In our tests r²SCAN made most magnetic metals' net moments too large, a few by over half. A weak moment can be several times too large, and even a large one may not be real."], "caution": "Some of these results are doubtful; see the notes after them.", "structure": {"cell": {"a": 2.936, "b": 10.556, "c": 2.962}, "sites": [["Mn", "4i", 0, 0.1372, 0], ["Co", "2c", 0.5, 0, 0.5], ["B", "4j", 0, 0.2957, 0.5]], "relaxed_in": "r²SCAN", "starting_structure": "a calculated one from the Open Quantum Materials Database"}, "values": {"magnetic_order": "ferromagnetic", "kind_of_order_is_decided_in_this_method": true, "net_moment_μB_per_formula_unit": 6.93, "magnetisation_T": 1.76, "site_moments_μB": {"Mn": 2.71, "Co": 1.74, "B": -0.11}, "spin_polarisation_at_fermi_level_percent": 53, "list_of_orders": [{"order": "parallel spins", "energy_meV_per_magnetic_atom": 0}, {"order": "spins opposed in none of the Co–Mn pairs at 2.54 Å, all of the Mn–Mn pairs at 2.80 Å and none at 2.90 Å", "energy_meV_per_magnetic_atom": 59}, {"order": "spins opposed in half of the Co–Mn pairs at 2.54 Å, none of the Mn–Mn pairs at 2.80 Å and all at 2.90 Å (1.2 μB on Co)", "energy_meV_per_magnetic_atom": 167}]}, "ground_state": {"method": "r²SCAN", "program": "dft", "energy_above_hull_meV_per_atom": 39}, "notes_on_the_results": {"notes": ["By their coarse meshes of k-points, the list's energies can be several meV off.", "This is the lowest state found from 15 collinear starts. The list's distances and energies, per Mn or Co atom, are from rougher runs with fewer k-points, on the structure relaxed from parallel spins. With the two compared states relaxed and with the full k-points, the best other state lies 52 meV per Mn or Co atom higher. The list leaves out further states, from +185 up."]}}